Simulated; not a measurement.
{"formula": "Y3CoAl3Ge2", "space_group": "P-62m", "property": "plasma frequency and Fermi velocity", "method": {"name": "r²SCAN", "program": "The DFT code and BoltzTraP2 26.3.1", "known_error": "In our tests on 28 metals, its plasma frequencies missed the measured ones by 13% in the median and were mostly too high, most of all in the magnets Fe and FeSn, at 1.7 and 2.6 times the measured."}, "notes": ["BoltzTraP2 interpolated the bands from 126 irreducible k-points. The sums over the Fermi surface are at 300 K, without spin–orbit coupling. The plasma frequency is Drude's, unscreened. All electrons are taken to have one mean free path λ, which isn't calculated. Correlations that make electrons heavier are left out."], "structure": {"cell": {"a": 6.916, "c": 4.162}, "sites": [["Y", "3f", 0.4024, 0, 0], ["Co", "1a", 0, 0, 0], ["Al", "3g", 0.7746, 0, 0.5], ["Ge", "2d", "1/3", "2/3", 0.5]], "relaxed_in": "r²SCAN", "starting_structure": "a calculated one from the Alexandria database"}, "values": {"plasma_frequency_eV": 2.76, "rms_fermi_velocity_1e5_m_per_s": 4.57, "resistivity_times_mean_free_path_1e-16_ohm_m2": 30.5, "lowest_plasma_frequency_eV": 2.56, "highest_plasma_frequency_eV": 3.13, "resistivity_times_mean_free_path_along_best_axis_1e-16_ohm_m2": 23.0, "resistivity_times_mean_free_path_along_worst_axis_1e-16_ohm_m2": 36.5}, "ground_state": {"method": "r²SCAN", "program": "dft", "energy_above_hull_meV_per_atom": 0, "magnetic_order": "none"}, "notes_on_the_results": {"notes": ["The plasma frequency is 2.56 eV in the ab plane and 3.13 along c, with a root mean square of 2.76. On their own k-mesh, these sums have 0.27 states per eV and atom at the Fermi level.", "The resistivity times λ is 36.5 × 10⁻¹⁶ Ω m² in the ab plane and 23.0 along c, with a harmonic mean of 30.5."]}, "run_times": {"this_property": ["r²SCAN single point with band energies (9 atoms, 360 k-points, bands at 48 k-points): 23 s on 4 vCPUs (AMD EPYC).", "r²SCAN single point with band energies, 2 runs (9 atoms, 360 k-points): 12 s (bands at 126 k-points) and 19 s (bands at 320 k-points) on 16 vCPUs (AMD EPYC).", "BoltzTraP2, band interpolation and Boltzmann transport, 2 runs (9 atoms, 6 bands): 4 s (48 irreducible k-points) and 4 s (126 irreducible k-points) on 4 vCPUs (AMD EPYC).", "Together these used 10 vCPU-minutes."]}}